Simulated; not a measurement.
{"formula": "Mg4Se3S", "space_group": "R3m", "property": "second-order optical susceptibility", "method": {"name": "r²SCAN perturbation theory to third order, for the electrons at low frequency with the ions held, on the structure from r²SCAN+rVV10", "program": "The DFT code, with our own scripts for the figures over directions", "known_error": "In our tests on 17 crystals with gaps over 1.5 eV in r²SCAN, a main entry was typically 15% from the one measured with infrared light and at worst 3 times it, in NaNO₂, and small entries were far rougher."}, "notes": ["The response has local fields but no excitons, and keeps r²SCAN's own gap, which is about 3.4 eV on its k-mesh, though a mesh can miss the band edges.", "d is half of χ⁽²⁾, in Voigt's notation with x along a and z along c. Symmetry, and Kleinman's at low frequency, gives the entries that aren't listed, and all change sign in the inverted crystal.", "A powder's d is Kurtz and Perry's root mean square over orientations, which ignores phase matching. The largest d is a size, without its sign.", "Miller's ratio is the powder's d over the cube of the mean linear susceptibility.", "The remaining notes are on the crystal's structure and ground state.", "The gap in r²SCAN+rVV10 is typically 20 to 30% too narrow, by our tests."], "caution": "The crystal's structure or ground state is in some doubt; see the notes after the results.", "structure": {"cell": {"a": 4.14, "c": 40.621}, "sites": [["Mg", "3a", 0, 0, 0], ["Mg", "3a", 0, 0, 0.2483], ["Mg", "3a", 0, 0, 0.4965], ["Mg", "3a", 0, 0, 0.7447], ["Se", "3a", 0, 0, 0.1851], ["Se", "3a", 0, 0, 0.4334], ["Se", "3a", 0, 0, 0.9368], ["S", "3a", 0, 0, 0.6845]], "relaxed_in": "r²SCAN+rVV10", "starting_structure": "a calculated one from the Materials Project"}, "values": {"powder_d_pm_per_V": 2.36, "largest_d_with_pump_and_harmonic_polarised_alike_pm_per_V": 3.25, "light_polarised_for_that_d": "at θ = 70° from z and φ = 30° from x", "d_pm_per_V": {"d33": -3.14, "d22": -2.24, "d31": 1.67}, "refractive_indices_for_light_polarised": {"across c": 2.035, "along c": 2.031}, "miller_ratio_pm_per_V": 0.076}, "ground_state": {"method": "r²SCAN+rVV10", "program": "dft", "energy_above_hull_meV_per_atom": 39, "magnetic_order": "none"}, "notes_on_the_results": {"notes": ["The remaining notes are on the crystal's structure and ground state.", "Another structure of this formula, one from Alexandria in space group Pmn2_1, lies 11 meV per atom below the crystal."]}, "run_times": {"this_property": ["r²SCAN DFPT Raman tensors and χ⁽²⁾ with their ground state (8 atoms, 16 k-points, 108-point k-mesh for the density and further k-points of its own for the field's response): 82 s on 16 vCPUs (AMD EPYC)."]}}